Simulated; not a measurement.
{"step": "SiH2OCH3* → SiHOCH3* + H*", "face": "TaSi₂(10-12)", "about": "Part of a network of reactions for the thermal atomic layer deposition of TaSi2 on itself. The slab was cut from the crystal at rev-vdW-DF2's lattice (a = 4.800, c = 6.586 Å), and is 7.6 Å thick, with its lowest 52% of atoms held and Si outermost. In rev-vdW-DF2 it had the lowest surface energy of 24 endings of 6 low-index faces that aren't polar, each in its smallest cell, at chemical potentials midway between those of the film's equilibria with its two neighbouring solids. In rev-vdW-DF2's tests of this slab with Cl, CO and an adatom, a finer k-mesh than the energies' moved an energy of adsorption by up to 0.009 eV (0.6%), a wider cell (where the site was the same) by 0.01 eV (0.7%), and more held layers by 0.06 eV (3.8%), where the percentages are of those energies' mean size.", "method": "Plane-wave PAW DFT in our DFT code. rev-vdW-DF2 made the structures and vibrations, from starts that learned potentials proposed, and r²SCAN+rVV10, optB88-vdW and RPBE are single points on those structures. optB88-vdW is close kin to rev-vdW-DF2, so their agreement shows little, and RPBE has no dispersion, so it binds large fragments too weakly. A star marks what is adsorbed. Each fragment is alone in its cell on a clean face, where a film that grows is crowded and rough. Energies are electronic, with no zero-point energy unless they say so. The slab is Ta27Si60, with its lowest 45 atoms held, in a cell of 1.53 nm² by 25 Å, with a dipole correction. Its k-mesh is 2×2 shifted for structures and 3×3 shifted for energies, which are extrapolated from a Gaussian smearing of 0.2 eV. Each energy had a search for lower electronic states. rev-vdW-DF2's also tested for a magnet, and the other methods have spin only where it found one. Wavenumbers are with the slab held still, so by the reduced mass the stretch of a bond to one of its atoms is too low, by up to about half where that atom is much the lighter. Reactants and products are each at their lowest found, and apart, from runs that aren't among those timed here. Atoms count as bonded within 1.22 times the sum of their covalent radii plus 0.1 Å, and hollows of different stacking aren't told apart.", "search": "The learned potential PET-MAD began 18 scans and 40 guesses with the bonds half made, and refined the lowest, which it also tried at 24 other places. Another learned potential climbed from 32 copies of the lowest tops. DFT tried 4 of the lowest paths, and a lower one may exist. Moves between sites and conformers are taken to be faster than the step. One calculator jumped between all these structures, which is the likely cause of any warning on its trajectory's energy.", "known_errors": ["Against 15 barriers of small molecules on Ru, Rh, Ir and NiAl, derived from measurements (three are those of functionals that match molecular beams, one of them RPBE), the mean absolute error was 0.41 eV (46% of the mean size) in rev-vdW-DF2, 0.50 (55%) in r²SCAN+rVV10, 0.35 (39%) in optB88-vdW and 0.16 (18%) in RPBE. On average rev-vdW-DF2 put the 7 from the gas 0.56 eV (77%) too low, the 5 splittings on the surface 0.29 eV (31%) too low and the 3 recombinations 0.28 eV (22%) too high. In rev-vdW-DF2, 29 differences between them of over 0.2 eV (0.87 on average) were 58% off, and 86% had the right sign. So rev-vdW-DF2 missed our pass mark (0.2 eV and 25%, with differences under 50% off and 85% right in sign). RPBE met it. Trends between faces are barely tested. No measured case had a halogen, a precursor or a large ligand, or was on Mo or a silicide.", "A random 162 steps were searched again on PET-MAD alone, about three times as hard and from another seed. In rev-vdW-DF2 its top was over 0.1 eV lower (about 14% of a typical barrier) in 24, and that much higher in 11. Only 10 of the lower ones were converged saddles that lead to the products, and those were at most 0.5 eV lower.", "As a test of the program alone, VASP made r²SCAN+rVV10 single points on the same structures for 1099 steps of smaller fragments without spin. Its barriers differed from our DFT code's by a mean 0.004 eV (0.6% of their mean size), and by at most 0.03."], "outcome": "The top is a saddle that was converged on DFT's forces, with a negative curvature along its mode. DFT relaxations from its two sides gave the structures before and after it. Those could stop at 0.05 eV/Å, so either may be a shelf and no true minimum.", "top_above_the_reactants_eV": {"rev-vdW-DF2": 0.35, "r²SCAN+rVV10": 0.4, "optB88-vdW": 0.37, "RPBE": 0.38, "range": "0.05 eV, 13% of their mean size (0.05 eV without RPBE)"}, "reaction_energy_eV": {"rev-vdW-DF2": -0.08, "r²SCAN+rVV10": -0.14, "optB88-vdW": -0.04, "RPBE": -0.15, "range": "0.11 eV, 107% of their mean size (0.10 eV without RPBE)", "signs": "agree"}, "rates": {"about": "By transition-state theory, at kT/h over the highest in free energy of the top and the two sides, with no tunnelling, diffusion or count of equivalent paths. Where two fragments meet, a constant is per site, and is to be multiplied by both coverages. The adsorbate's atoms vibrate harmonically on a rigid slab, with imaginary modes and those under 50 cm⁻¹ raised to that, which understates the entropy of what is loosely bound.", "°C": [200, 300, 400], "forward": {"rev-vdW-DF2_zero_point_change_to_the_top_eV": -0.09, "rev-vdW-DF2_prefactor_over_the_top_at_300_°C_per_s": "1.0e+13", "log10_rate_constant_per_s": {"rev-vdW-DF2": [10.2, 10.7, 11.1], "r²SCAN+rVV10": [9.5, 10.2, 10.7], "optB88-vdW": [9.9, 10.5, 11.0], "RPBE": [9.8, 10.4, 10.9], "range": [0.7, 0.5, 0.4], "range_without_RPBE": [0.7, 0.5, 0.4]}}, "backward": {"rev-vdW-DF2_zero_point_change_to_the_top_eV": -0.04, "rev-vdW-DF2_prefactor_over_the_top_at_300_°C_per_s": "2.0e+12", "log10_rate_constant_per_s": {"rev-vdW-DF2": [8.1, 8.9, 9.5], "r²SCAN+rVV10": [6.8, 7.8, 8.5], "optB88-vdW": [8.3, 9.0, 9.6], "RPBE": [7.0, 8.0, 8.6], "range": [1.5, 1.2, 1.1], "range_without_RPBE": [1.5, 1.2, 1.1]}}}, "in_rev-vdW-DF2": {"apart": {"SiH2OCH3*": "O to 1 Si; Si to 1 Si and 2 Ta; H to 1 Ta", "SiHOCH3*": "Si to 1 Si and 2 Ta; H to 1 Ta", "H*": "H to 1 Si and 1 Ta"}, "along_the_path": {"before": {"eV_against_the_top_on_the_structures_mesh": -0.34, "parting_Si6–H8_Å": 1.64, "bonded": "O to 1 Si; Si to 1 Si and 2 Ta; H to 1 Ta"}, "top": {"eV_against_the_top_on_the_structures_mesh": 0.0, "parting_Si6–H8_Å": 2.32, "bonded": "O to 1 Si; Si to 1 Si and 2 Ta; H to 1 Ta"}, "after": {"eV_against_the_top_on_the_structures_mesh": -0.1, "parting_Si6–H8_Å": 2.85, "bonded": "O to 1 Si; Si to 1 Si and 2 Ta; H to 2 Ta"}}, "at_the_top": {"bonds_to_the_slab_Å": {"O5–Si(s)": [1.82], "Si6–Ta(s)": [2.6, 2.6], "Si6–Si(s)": [2.79], "H8–Ta(s)": [1.87]}, "own_bonds_Å": {"C1–H2": 1.1, "C1–H3": 1.1, "C1–H4": 1.1, "C1–O5": 1.45, "O5–Si6": 1.86, "Si6–H7": 1.5}, "bader_charge_e": -0.96, "bader_charges_e": {"C1": 0.42, "H2": 0.04, "H3": 0.04, "H4": 0.04, "O5": -1.43, "Si6": 0.95, "H7": -0.65, "H8": -0.38}, "work_function_eV": {"clean": 4.94, "with_it": 4.45}, "d_band_centre_of_the_bonded_atoms_when_clean_eV": 0.59, "largest_move_of_a_slab_atom_Å": 1.12, "wavenumbers_cm-1": "576i 92 105 124 186 205 256 293 394 427 537 543 806 939 1124 1148 1405 1426 1438 1503 2087 2946 3031 3050", "structure_Å": "C1 0.00 0.00 2.50; H2 0.98 -0.45 2.28; H3 -0.75 -0.78 2.67; H4 0.06 0.67 3.36; O5 -0.43 0.80 1.36; Si6 0.54 2.19 0.60; H7 0.70 2.95 1.89; H8 1.96 0.38 0.27; Si(s) -1.26 0.20 -0.14; Ta(s) -0.84 2.64 -1.55; Ta(s) 2.30 1.50 -1.19"}}, "doubts": ["Some of these results are doubtful; see the notes after them."], "notes_on_the_results": {"doubts": ["SiH2OCH3* moves an atom of the slab by 1.19 Å, so it doesn't simply lie on the face as that was cut.", "SiHOCH3* moves an atom of the slab by 1.13 Å, so it doesn't simply lie on the face as that was cut.", "The top moves an atom of the slab by 1.12 Å, so it doesn't simply lie on the face as that was cut."]}, "run_times": ["a search for a fragment's poses with the learned potential PET-MAD (95 atoms): 864 s on 16 vCPUs (Intel Xeon).", "a search for a step's saddles with the learned potential PET-MAD (95 atoms): 739 s on 16 vCPUs (Intel Xeon).", "rev-vdW-DF2 search for a saddle and its ends in our DFT code, with the learned potential PET-MAD choosing the steps, 2 runs (95 atoms): 888 to 1,063 s each on 16 vCPUs (AMD EPYC, Intel Xeon).", "rev-vdW-DF2 relaxation of a slab in our DFT code (87 atoms): 36 s on 16 vCPUs (AMD EPYC).", "rev-vdW-DF2 single point on a slab in our DFT code, with a search for lower electronic states, 3 runs (87 to 95 atoms): 24 to 328 s each on 16 vCPUs (AMD EPYC).", "r²SCAN+rVV10 single point on a slab in our DFT code, with a search for lower electronic states, 2 runs (87 to 95 atoms): 135 to 210 s each on 16 vCPUs (AMD EPYC).", "optB88-vdW single point on a slab in our DFT code, with a search for lower electronic states, 2 runs (87 to 95 atoms): 43 to 76 s each on 16 vCPUs (AMD EPYC).", "RPBE single point on a slab in our DFT code, with a search for lower electronic states, 2 runs (87 to 95 atoms): 48 to 67 s each on 16 vCPUs (AMD EPYC).", "searches for saddles and their ends with a learned potential, and not DFT (95 atoms): 9 s on one shared H100.", "rev-vdW-DF2 force constants of an adsorbate by finite differences in our DFT code, 2 runs (95 atoms): 426 to 524 s each on 16 vCPUs (AMD EPYC)."]}